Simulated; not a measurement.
{"material": "amorphous Al₀.₅Zr₀.₅O₁.₀₇N₀.₄₆ on GaN", "family": "amorphous insulators on GaN and silicon carbide", "design": {"channel": "GaN", "host": "Zr", "guest": "Al", "share": 0.5, "nitrogen": 0.3}, "what": "one periodic stack of amorphous Al₀.₅Zr₀.₅O₁.₀₇N₀.₄₆ and GaN(0001), with two interfaces", "formula": "Al24Ga120Zr24H18N144O57", "method": "Quenched from the melt with the learned potential PET-MAD, and partly relaxed in r²SCAN with the channel's inner planes held. The barriers use this stack's line-up, HSE06 edges for the channel, and dielectric-dependent PBE0 edges for the vibrating glass. The channel is two mirrored halves, whose backs are capped with hydrogen and face each other across a gap.", "check_against_measurements": {"summary": "Barriers for holes were compared with 18 photoemission values from three groups, mostly of simple oxides on GaN. A change of insulator within one group's values was 0.63 eV off, against 1.03 eV for predicting no change, but among the metal oxides alone it was hardly better than predicting no change. Barriers for electrons failed the same check (1.6 eV off, no better than no change), and oxynitrides, the interface's own dipole and the other properties are unchecked.", "properties": {"barrier for holes": {"bar": "missed, with an error in a change of 0.63 eV, where 0.5 was allowed and predicting no change gives 1.03", "least_change_taken_as_resolved": "0.65 eV"}}, "failed": {"barrier for electrons": "an error in a change of 1.63 eV, against a bar of 0.50 and 1.60 for predicting no change"}}, "known_limit": "Against 12 measured cases on GaN and SiC, ten of this method's conduction edges were within about 0.8 eV, as often high as low. MgO's was about 3 eV too low, and that of an oxide of Al and Ti 1.5 eV too high. So a change in the barrier for electrons between insulators was no better than predicting none.", "caveats": ["By our own rule, a cell is partly crystallised if its cations' strongest Bragg peak is over half a perfect crystal's. Glassy ones have 0.15 to 0.4 of it, and some lie between.", "The hybrid's gaps of these glasses can miss those of real films by about 2 eV either way. Silica's is 9.9 eV against a measured 8.9 (Afanas'ev and Stesmans, 2000), and MgO's barriers on GaN are 2.3 eV for holes and 0.1 for electrons, against a measured 1.2 and 2.8 (Supardan and colleagues, 2019)."], "against_photoemission": "This very pair wasn't compared. In the check's Al₂O₃ on GaN, the insulator's conduction edge over the channel's valence edge is 0.13 eV above the median of 3 series of measurements (whose values span 0.8 eV), and the barrier for holes is within 0.1 eV of the median of 2 series of measurements (whose values span 0.8 eV). In the check's Al₀.₆₄Ti₀.₃₆O₁.₆₈ on GaN, the insulator's conduction edge over the channel's valence edge is 1.55 eV above one group's measured value, and the barrier for holes is 0.66 eV above one group's measured value. In the check's ZrO₂ on GaN, the insulator's conduction edge over the channel's valence edge is 0.32 eV below one group's measured value, and the barrier for holes is 0.75 eV above one group's measured value. Nitrogen moves the valence edge, and this design may miss by another amount.", "quench_ps": 13.8, "partly_crystallised": false, "strongest_bragg_peak_of_the_cations": 0.323, "barriers_ev": {"electrons": 1.134, "holes": 0.109}, "r2scan_gap_at_one_k_point_ev": 1.506, "largest_force_left_ev_angstrom": 0.12, "structure_from_learned_potential": {"lattice_angstrom": [[9.567, 5.524, 0.0], [-9.567, 5.524, 0.0], [0.0, 0.0, 45.877]], "sites_fractional": [["Ga", 0.9978, 0.5005, 0.6104], ["Ga", 0.1692, 0.8297, 0.6107], ["Ga", 0.0084, 0.9962, 0.6112], ["Ga", 0.1661, 0.3297, 0.6103], ["Ga", 0.3307, 0.6604, 0.6118], ["Ga", 0.3414, 0.1714, 0.6104], ["Ga", 0.4976, 0.501, 0.6056], ["Ga", 0.6689, 0.8332, 0.6133], ["Ga", 0.5, 0.9955, 0.6157], ["Ga", 0.6684, 0.3391, 0.6129], ["Ga", 0.8287, 0.666, 0.608], ["Ga", 0.8321, 0.1662, 0.6124], ["N", 0.167, 0.6633, 0.5969], ["N", 0.3372, 0.9997, 0.5993], ["N", 0.1703, 0.1657, 0.5968], ["N", 0.3268, 0.4968, 0.5956], ["N", 0.4982, 0.8309, 0.5993], ["N", 0.5055, 0.3364, 0.5961], ["N", 0.6662, 0.6706, 0.5952], ["N", 0.8399, 0.002, 0.599], ["N", 0.6631, 0.1661, 0.5997], ["N", 0.8327, 0.4994, 0.5966], ["N", 0.0015, 0.8286, 0.5969], ["N", 0.9984, 0.3323, 0.5988], ["Ga", 0.167, 0.6661, 0.5546], ["Ga", 0.3348, 1.0, 0.5556], ["Ga", 0.1671, 0.1665, 0.5546], ["Ga", 0.3315, 0.4999, 0.5538], ["Ga", 0.4998, 0.8332, 0.556], ["Ga", 0.5012, 0.3331, 0.554], ["Ga", 0.6671, 0.6685, 0.5536], ["Ga", 0.8342, 0.0001, 0.5557], ["Ga", 0.6654, 0.1662, 0.5561], ["Ga", 0.8328, 0.4992, 0.5544], ["Ga", 0.0007, 0.8332, 0.5544], ["Ga", 0.9995, 0.3328, 0.5552], ["N", 0.0, 0.5, 0.541], ["N", 0.1667, 0.8333, 0.541], ["N", 0.0, 0.0, 0.541], ["N", 0.1667, 0.3333, 0.541], ["N", 0.3333, 0.6667, 0.541], ["N", 0.3333, 0.1667, 0.541], ["N", 0.5, 0.5, 0.541], ["N", 0.6667, 0.8333, 0.541], ["N", 0.5, 0.0, 0.541], ["N", 0.6667, 0.3333, 0.541], ["N", 0.8333, 0.6667, 0.541], ["N", 0.8333, 0.1667, 0.541], ["Ga", 0.0, 0.5, 0.4984], ["Ga", 0.1667, 0.8333, 0.4984], ["Ga", 0.0, 0.0, 0.4984], ["Ga", 0.1667, 0.3333, 0.4984], ["Ga", 0.3333, 0.6667, 0.4984], ["Ga", 0.3333, 0.1667, 0.4984], ["Ga", 0.5, 0.5, 0.4984], ["Ga", 0.6667, 0.8333, 0.4984], ["Ga", 0.5, 0.0, 0.4984], ["Ga", 0.6667, 0.3333, 0.4984], ["Ga", 0.8333, 0.6667, 0.4984], ["Ga", 0.8333, 0.1667, 0.4984], ["N", 0.1667, 0.6667, 0.4844], ["N", 0.3333, 1.0, 0.4844], ["N", 0.1667, 0.1667, 0.4844], ["N", 0.3333, 0.5, 0.4844], ["N", 0.5, 0.8333, 0.4844], ["N", 0.5, 0.3333, 0.4844], ["N", 0.6667, 0.6667, 0.4844], ["N", 0.8333, 1.0, 0.4844], ["N", 0.6667, 0.1667, 0.4844], ["N", 0.8333, 0.5, 0.4844], ["N", 0.0, 0.8333, 0.4844], ["N", 1.0, 0.3333, 0.4844], ["Ga", 0.1667, 0.6667, 0.4417], ["Ga", 0.3333, 1.0, 0.4417], ["Ga", 0.1667, 0.1667, 0.4417], ["Ga", 0.3333, 0.5, 0.4417], ["Ga", 0.5, 0.8333, 0.4417], ["Ga", 0.5, 0.3333, 0.4417], ["Ga", 0.6667, 0.6667, 0.4417], ["Ga", 0.8333, 1.0, 0.4417], ["Ga", 0.6667, 0.1667, 0.4417], ["Ga", 0.8333, 0.5, 0.4417], ["Ga", 0.0, 0.8333, 0.4417], ["Ga", 1.0, 0.3333, 0.4417], ["N", 0.0, 0.5, 0.4278], ["N", 0.1667, 0.8333, 0.4278], ["N", 0.0, 0.0, 0.4278], ["N", 0.1667, 0.3333, 0.4278], ["N", 0.3333, 0.6667, 0.4278], ["N", 0.3333, 0.1667, 0.4278], ["N", 0.5, 0.5, 0.4278], ["N", 0.6667, 0.8333, 0.4278], ["N", 0.5, 0.0, 0.4278], ["N", 0.6667, 0.3333, 0.4278], ["N", 0.8333, 0.6667, 0.4278], ["N", 0.8333, 0.1667, 0.4278], ["Ga", 0.0, 0.5, 0.3851], ["Ga", 0.1667, 0.8333, 0.3851], ["Ga", 0.0, 0.0, 0.3851], ["Ga", 0.1667, 0.3333, 0.3851], ["Ga", 0.3333, 0.6667, 0.3851], ["Ga", 0.3333, 0.1667, 0.3851], ["Ga", 0.5, 0.5, 0.3851], ["Ga", 0.6667, 0.8333, 0.3851], ["Ga", 0.5, 0.0, 0.3851], ["Ga", 0.6667, 0.3333, 0.3851], ["Ga", 0.8333, 0.6667, 0.3851], ["Ga", 0.8333, 0.1667, 0.3851], ["N", 0.1667, 0.6667, 0.3712], ["N", 0.3333, 1.0, 0.3712], ["N", 0.1667, 0.1667, 0.3712], ["N", 0.3333, 0.5, 0.3712], ["N", 0.5, 0.8333, 0.3712], ["N", 0.5, 0.3333, 0.3712], ["N", 0.6667, 0.6667, 0.3712], ["N", 0.8333, 1.0, 0.3712], ["N", 0.6667, 0.1667, 0.3712], ["N", 0.8333, 0.5, 0.3712], ["N", 0.0, 0.8333, 0.3712], ["N", 1.0, 0.3333, 0.3712], ["H", 0.3333, 1.0, 0.3489], ["H", 0.1667, 0.1667, 0.3489], ["H", 0.3333, 0.5, 0.3489], ["H", 0.5, 0.8333, 0.3489], ["H", 0.6667, 0.6667, 0.3489], ["H", 0.6667, 0.1667, 0.3489], ["H", 0.8333, 0.5, 0.3489], ["H", 0.0, 0.8333, 0.3489], ["H", 1.0, 0.3333, 0.3489], ["Ga", 0.0041, 0.5079, 0.9963], ["Ga", 0.1743, 0.8386, 0.002], ["Ga", 0.0074, 0.0082, 0.0021], ["Ga", 0.1688, 0.3376, 0.9998], ["Ga", 0.3365, 0.6699, 0.0002], ["Ga", 0.3369, 0.1734, 0.0004], ["Ga", 0.505, 0.505, 0.9989], ["Ga", 0.673, 0.8429, 0.9993], ["Ga", 0.5069, 0.0071, 0.996], ["Ga", 0.67, 0.3377, 0.0009], ["Ga", 0.8392, 0.671, 0.9983], ["Ga", 0.836, 0.1778, 0.0026], ["N", 0.17, 0.6693, 0.014], ["N", 0.3412, 0.0071, 0.0131], ["N", 0.1723, 0.1748, 0.0152], ["N", 0.3371, 0.5036, 0.0134], ["N", 0.5036, 0.8378, 0.0125], ["N", 0.5045, 0.3396, 0.0142], ["N", 0.6725, 0.6747, 0.0128], ["N", 0.8368, 0.0078, 0.0142], ["N", 0.6674, 0.1707, 0.0147], ["N", 0.838, 0.5046, 0.0132], ["N", 0.0051, 0.838, 0.0143], ["N", 0.0052, 0.3431, 0.0137], ["Ga", 0.1664, 0.6658, 0.0565], ["Ga", 0.3354, 0.0014, 0.0561], ["Ga", 0.1678, 0.1682, 0.0571], ["Ga", 0.3341, 0.5003, 0.0562], ["Ga", 0.5007, 0.8345, 0.0558], ["Ga", 0.5007, 0.3344, 0.0566], ["Ga", 0.6677, 0.6678, 0.0559], ["Ga", 0.8334, 0.0005, 0.0568], ["Ga", 0.6658, 0.1666, 0.0568], ["Ga", 0.8347, 0.5008, 0.0559], ["Ga", 0.0002, 0.8332, 0.0568], ["Ga", 0.0014, 0.3357, 0.0563], ["N", 0.0, 0.5, 0.0706], ["N", 0.1667, 0.8333, 0.0706], ["N", 0.0, 0.0, 0.0706], ["N", 0.1667, 0.3333, 0.0706], ["N", 0.3333, 0.6667, 0.0706], ["N", 0.3333, 0.1667, 0.0706], ["N", 0.5, 0.5, 0.0706], ["N", 0.6667, 0.8333, 0.0706], ["N", 0.5, 0.0, 0.0706], ["N", 0.6667, 0.3333, 0.0706], ["N", 0.8333, 0.6667, 0.0706], ["N", 0.8333, 0.1667, 0.0706], ["Ga", 0.0, 0.5, 0.1132], ["Ga", 0.1667, 0.8333, 0.1132], ["Ga", 0.0, 0.0, 0.1132], ["Ga", 0.1667, 0.3333, 0.1132], ["Ga", 0.3333, 0.6667, 0.1132], ["Ga", 0.3333, 0.1667, 0.1132], ["Ga", 0.5, 0.5, 0.1132], ["Ga", 0.6667, 0.8333, 0.1132], ["Ga", 0.5, 0.0, 0.1132], ["Ga", 0.6667, 0.3333, 0.1132], ["Ga", 0.8333, 0.6667, 0.1132], ["Ga", 0.8333, 0.1667, 0.1132], ["N", 0.1667, 0.6667, 0.1272], ["N", 0.3333, 1.0, 0.1272], ["N", 0.1667, 0.1667, 0.1272], ["N", 0.3333, 0.5, 0.1272], ["N", 0.5, 0.8333, 0.1272], ["N", 0.5, 0.3333, 0.1272], ["N", 0.6667, 0.6667, 0.1272], ["N", 0.8333, 1.0, 0.1272], ["N", 0.6667, 0.1667, 0.1272], ["N", 0.8333, 0.5, 0.1272], ["N", 0.0, 0.8333, 0.1272], ["N", 1.0, 0.3333, 0.1272], ["Ga", 0.1667, 0.6667, 0.1698], ["Ga", 0.3333, 1.0, 0.1698], ["Ga", 0.1667, 0.1667, 0.1698], ["Ga", 0.3333, 0.5, 0.1698], ["Ga", 0.5, 0.8333, 0.1698], ["Ga", 0.5, 0.3333, 0.1698], ["Ga", 0.6667, 0.6667, 0.1698], ["Ga", 0.8333, 1.0, 0.1698], ["Ga", 0.6667, 0.1667, 0.1698], ["Ga", 0.8333, 0.5, 0.1698], ["Ga", 0.0, 0.8333, 0.1698], ["Ga", 1.0, 0.3333, 0.1698], ["N", 0.0, 0.5, 0.1838], ["N", 0.1667, 0.8333, 0.1838], ["N", 0.0, 0.0, 0.1838], ["N", 0.1667, 0.3333, 0.1838], ["N", 0.3333, 0.6667, 0.1838], ["N", 0.3333, 0.1667, 0.1838], ["N", 0.5, 0.5, 0.1838], ["N", 0.6667, 0.8333, 0.1838], ["N", 0.5, 0.0, 0.1838], ["N", 0.6667, 0.3333, 0.1838], ["N", 0.8333, 0.6667, 0.1838], ["N", 0.8333, 0.1667, 0.1838], ["Ga", 0.0, 0.5, 0.2264], ["Ga", 0.1667, 0.8333, 0.2264], ["Ga", 0.0, 0.0, 0.2264], ["Ga", 0.1667, 0.3333, 0.2264], ["Ga", 0.3333, 0.6667, 0.2264], ["Ga", 0.3333, 0.1667, 0.2264], ["Ga", 0.5, 0.5, 0.2264], ["Ga", 0.6667, 0.8333, 0.2264], ["Ga", 0.5, 0.0, 0.2264], ["Ga", 0.6667, 0.3333, 0.2264], ["Ga", 0.8333, 0.6667, 0.2264], ["Ga", 0.8333, 0.1667, 0.2264], ["N", 0.1667, 0.6667, 0.2404], ["N", 0.3333, 1.0, 0.2404], ["N", 0.1667, 0.1667, 0.2404], ["N", 0.3333, 0.5, 0.2404], ["N", 0.5, 0.8333, 0.2404], ["N", 0.5, 0.3333, 0.2404], ["N", 0.6667, 0.6667, 0.2404], ["N", 0.8333, 1.0, 0.2404], ["N", 0.6667, 0.1667, 0.2404], ["N", 0.8333, 0.5, 0.2404], ["N", 0.0, 0.8333, 0.2404], ["N", 1.0, 0.3333, 0.2404], ["H", 0.3333, 1.0, 0.2626], ["H", 0.1667, 0.1667, 0.2626], ["H", 0.3333, 0.5, 0.2626], ["H", 0.5, 0.8333, 0.2626], ["H", 0.6667, 0.6667, 0.2626], ["H", 0.6667, 0.1667, 0.2626], ["H", 0.8333, 0.5, 0.2626], ["H", 0.0, 0.8333, 0.2626], ["H", 1.0, 0.3333, 0.2626], ["N", 0.5157, 0.6839, 0.9126], ["O", 0.9846, 0.2992, 0.7116], ["Zr", 0.6786, 0.6749, 0.9337], ["N", 0.5934, 0.5474, 0.761], ["O", 0.3105, 0.2929, 0.6929], ["Al", 0.1802, 0.0856, 0.8774], ["Zr", 0.8756, 0.0634, 0.8833], ["O", 0.6892, 0.385, 0.6532], ["N", 0.7395, 0.389, 0.8525], ["Al", 0.521, 0.5923, 0.7288], ["N", 0.6778, 0.8312, 0.6541], ["N", 0.5122, 0.5118, 0.9574], ["O", 0.6174, 0.9862, 0.7753], ["Zr", 0.2478, 0.987, 0.8199], ["O", 0.3398, 0.5302, 0.7192], ["O", 0.8303, 0.4603, 0.7021], ["Al", 0.8717, 0.5335, 0.931], ["N", 0.0158, 0.0283, 0.9612], ["N", 0.8385, 0.6731, 0.8499], ["O", 0.9992, 0.5107, 0.7526], ["O", 0.9872, 0.3035, 0.781], ["N", 0.4146, 0.0778, 0.7895], ["Zr", 0.6942, 0.2127, 0.8744], ["Al", 0.1775, 0.1855, 0.9403], ["Zr", 0.2543, 0.6417, 0.8171], ["Al", 0.9291, 0.7759, 0.8825], ["O", 0.1496, 0.4555, 0.9091], ["Al", 0.6827, 0.1897, 0.9386], ["O", 0.3027, 0.7834, 0.9108], ["O", 0.3006, 0.5506, 0.7782], ["O", 0.5873, 0.1885, 0.6935], ["O", 0.6615, 0.3226, 0.96], ["N", 0.726, 0.7676, 0.7996], ["Zr", 0.5371, 0.3321, 0.7687], ["O", 0.5138, 0.9754, 0.6574], ["O", 0.4498, 0.2566, 0.7303], ["O", 0.1336, 0.106, 0.8062], ["O", 0.1811, 0.7998, 0.6507], ["O", 0.3237, 0.6661, 0.9586], ["Al", 0.1137, 0.8834, 0.674], ["O", 0.0425, 0.8327, 0.8002], ["O", 0.175, 0.8274, 0.9608], ["N", 0.1338, 0.2385, 0.7487], ["O", 0.8705, 0.8607, 0.9076], ["O", 0.8878, 0.2383, 0.8638], ["Zr", 0.2717, 0.2898, 0.8315], ["N", 0.452, 0.9211, 0.723], ["Al", 0.8669, 0.0461, 0.9485], ["Al", 0.1832, 0.6871, 0.9427], ["Al", 0.4413, 0.0099, 0.6905], ["O", 0.6246, 0.7794, 0.7355], ["O", 0.1696, 0.0504, 0.9146], ["Al", 0.9483, 0.1178, 0.7197], ["O", 0.8034, 0.1561, 0.653], ["N", 0.1071, 0.1955, 0.8647], ["Zr", 0.6564, 0.5062, 0.865], ["N", 0.6946, 0.0425, 0.9033], ["Al", 0.9788, 0.6044, 0.7208], ["O", 0.1344, 0.6096, 0.7057], ["Al", 0.0015, 0.3504, 0.9366], ["Al", 0.1918, 0.1656, 0.6661], ["Zr", 0.3393, 0.4817, 0.6759], ["Al", 0.1496, 0.6404, 0.6683], ["Zr", 0.9265, 0.8904, 0.8253], ["O", 0.209, 0.7415, 0.7808], ["N", 0.6987, 0.2957, 0.7782], ["Al", 0.8511, 0.552, 0.668], ["N", 0.0848, 0.5786, 0.8536], ["Zr", 0.5165, 0.3252, 0.6845], ["O", 0.2901, 0.8414, 0.8375], ["Al", 0.6817, 0.9808, 0.6695], ["Zr", 0.2277, 0.1437, 0.7291], ["Zr", 0.1487, 0.4365, 0.7459], ["Zr", 0.7868, 0.7705, 0.7587], ["Al", 0.0091, 0.1442, 0.7806], ["O", 0.9025, 0.9949, 0.7512], ["N", 0.5699, 0.5402, 0.6945], ["O", 0.8385, 0.3432, 0.9167], ["O", 0.9831, 0.5182, 0.6513], ["Zr", 0.4922, 0.5716, 0.7992], ["O", 0.9827, 0.7199, 0.6895], ["O", 0.1793, 0.3115, 0.6506], ["O", 0.4912, 0.5323, 0.6446], ["N", 0.5405, 0.0182, 0.9559], ["Zr", 0.0953, 0.3903, 0.8676], ["O", 0.7779, 0.9063, 0.8533], ["Al", 0.8866, 0.3881, 0.7801], ["N", 0.2414, 0.4605, 0.8341], ["O", 0.0893, 0.9961, 0.648], ["Zr", 0.1763, 0.7635, 0.8769], ["O", 0.9403, 0.5397, 0.8035], ["O", 0.8414, 0.19, 0.9607], ["O", 0.39, 0.3448, 0.7927], ["O", 0.5648, 0.21, 0.9077], ["O", 0.3309, 0.1988, 0.9606], ["O", 0.4989, 0.479, 0.8382], ["O", 0.7072, 0.8779, 0.9565], ["O", 0.1935, 0.9631, 0.746], ["Zr", 0.5274, 0.879, 0.9258], ["Zr", 0.3374, 0.9205, 0.7572], ["Al", 0.6201, 0.9429, 0.7358], ["O", 0.2767, 0.0107, 0.69], ["Zr", 0.8054, 0.2623, 0.6907], ["N", 0.0175, 0.5185, 0.9542], ["O", 0.0664, 0.0833, 0.6977], ["O", 0.6329, 0.0816, 0.8316], ["O", 0.9253, 0.6927, 0.7492], ["N", 0.0874, 0.9072, 0.8604], ["Al", 0.6516, 0.6617, 0.6633], ["Al", 0.6001, 0.1238, 0.7952], ["Al", 0.9063, 0.545, 0.8412], ["O", 0.3706, 0.2125, 0.6498], ["O", 0.1599, 0.3352, 0.9584], ["O", 0.47, 0.7392, 0.8176], ["N", 0.6857, 0.5146, 0.9103], ["O", 0.7985, 0.656, 0.6482], ["N", 0.7522, 0.0546, 0.7071], ["N", 0.0096, 0.6997, 0.9071], ["Al", 0.0252, 0.6861, 0.7795], ["O", 0.2806, 0.6102, 0.6525], ["N", 0.8567, 0.6792, 0.9571], ["Zr", 0.5066, 0.3324, 0.9336], ["O", 0.3268, 0.149, 0.851], ["Zr", 0.0287, 0.8635, 0.9412], ["Zr", 0.6688, 0.92, 0.8171], ["Zr", 0.3514, 0.5186, 0.9311], ["O", 0.983, 0.1709, 0.9206], ["O", 0.332, 0.3318, 0.9148], ["O", 0.8783, 0.041, 0.807]]}, "structure_after_r2scan": {"lattice_angstrom": [[9.567, 5.524, 0.0], [-9.567, 5.524, 0.0], [0.0, 0.0, 45.877]], "sites_fractional": [["Ga", 0.995, 0.4975, 0.6106], ["Ga", 0.1665, 0.8267, 0.6112], ["Ga", 0.0052, 0.9927, 0.6115], ["Ga", 0.1629, 0.3262, 0.6108], ["Ga", 0.3276, 0.657, 0.6124], ["Ga", 0.3383, 0.168, 0.6108], ["Ga", 0.4945, 0.4977, 0.6062], ["Ga", 0.6653, 0.8288, 0.614], ["Ga", 0.4967, 0.9919, 0.616], ["Ga", 0.6653, 0.3353, 0.6132], ["Ga", 0.8255, 0.6622, 0.6086], ["Ga", 0.8286, 0.1624, 0.6131], ["N", 0.1647, 0.6606, 0.5971], ["N", 0.3343, 0.9964, 0.5994], ["N", 0.1675, 0.1624, 0.5969], ["N", 0.3239, 0.4937, 0.5959], ["N", 0.4954, 0.8276, 0.5994], ["N", 0.5026, 0.3334, 0.5964], ["N", 0.6633, 0.667, 0.5955], ["N", 0.8367, 0.9985, 0.5994], ["N", 0.6605, 0.1629, 0.5999], ["N", 0.8299, 0.4964, 0.5968], ["N", 0.9986, 0.8251, 0.5972], ["N", 0.9951, 0.3289, 0.599], ["Ga", 0.1669, 0.6659, 0.5549], ["Ga", 0.3346, 0.9996, 0.5558], ["Ga", 0.1669, 0.1663, 0.5548], ["Ga", 0.3313, 0.4998, 0.5541], ["Ga", 0.4994, 0.8329, 0.5562], ["Ga", 0.5011, 0.333, 0.5543], ["Ga", 0.6669, 0.6682, 0.5539], ["Ga", 0.8339, 0.9998, 0.556], ["Ga", 0.6651, 0.166, 0.5563], ["Ga", 0.8325, 0.499, 0.5546], ["Ga", 0.0003, 0.8327, 0.5547], ["Ga", 0.9992, 0.3325, 0.5555], ["N", 0.0, 0.5, 0.541], ["N", 0.1667, 0.8333, 0.541], ["N", 0.0, 0.0, 0.541], ["N", 0.1667, 0.3333, 0.541], ["N", 0.3333, 0.6667, 0.541], ["N", 0.3333, 0.1667, 0.541], ["N", 0.5, 0.5, 0.541], ["N", 0.6667, 0.8333, 0.541], ["N", 0.5, 0.0, 0.541], ["N", 0.6667, 0.3333, 0.541], ["N", 0.8333, 0.6667, 0.541], ["N", 0.8333, 0.1667, 0.541], ["Ga", 0.0, 0.5, 0.4984], ["Ga", 0.1667, 0.8333, 0.4984], ["Ga", 0.0, 0.0, 0.4984], ["Ga", 0.1667, 0.3333, 0.4984], ["Ga", 0.3333, 0.6667, 0.4984], ["Ga", 0.3333, 0.1667, 0.4984], ["Ga", 0.5, 0.5, 0.4984], ["Ga", 0.6667, 0.8333, 0.4984], ["Ga", 0.5, 0.0, 0.4984], ["Ga", 0.6667, 0.3333, 0.4984], ["Ga", 0.8333, 0.6667, 0.4984], ["Ga", 0.8333, 0.1667, 0.4984], ["N", 0.1667, 0.6667, 0.4844], ["N", 0.3333, 1.0, 0.4844], ["N", 0.1667, 0.1667, 0.4844], ["N", 0.3333, 0.5, 0.4844], ["N", 0.5, 0.8333, 0.4844], ["N", 0.5, 0.3333, 0.4844], ["N", 0.6667, 0.6667, 0.4844], ["N", 0.8333, 1.0, 0.4844], ["N", 0.6667, 0.1667, 0.4844], ["N", 0.8333, 0.5, 0.4844], ["N", 0.0, 0.8333, 0.4844], ["N", 1.0, 0.3333, 0.4844], ["Ga", 0.1667, 0.6667, 0.4417], ["Ga", 0.3333, 1.0, 0.4417], ["Ga", 0.1667, 0.1667, 0.4417], ["Ga", 0.3333, 0.5, 0.4417], ["Ga", 0.5, 0.8333, 0.4417], ["Ga", 0.5, 0.3333, 0.4417], ["Ga", 0.6667, 0.6667, 0.4417], ["Ga", 0.8333, 1.0, 0.4417], ["Ga", 0.6667, 0.1667, 0.4417], ["Ga", 0.8333, 0.5, 0.4417], ["Ga", 0.0, 0.8333, 0.4417], ["Ga", 1.0, 0.3333, 0.4417], ["N", 0.0, 0.5, 0.4278], ["N", 0.1667, 0.8333, 0.4278], ["N", 0.0, 0.0, 0.4278], ["N", 0.1667, 0.3333, 0.4278], ["N", 0.3333, 0.6667, 0.4278], ["N", 0.3333, 0.1667, 0.4278], ["N", 0.5, 0.5, 0.4278], ["N", 0.6667, 0.8333, 0.4278], ["N", 0.5, 0.0, 0.4278], ["N", 0.6667, 0.3333, 0.4278], ["N", 0.8333, 0.6667, 0.4278], ["N", 0.8333, 0.1667, 0.4278], ["Ga", 0.0, 0.5, 0.3851], ["Ga", 0.1667, 0.8333, 0.3851], ["Ga", 0.0, 0.0, 0.3851], ["Ga", 0.1667, 0.3333, 0.3851], ["Ga", 0.3333, 0.6667, 0.3851], ["Ga", 0.3333, 0.1667, 0.3851], ["Ga", 0.5, 0.5, 0.3851], ["Ga", 0.6667, 0.8333, 0.3851], ["Ga", 0.5, 0.0, 0.3851], ["Ga", 0.6667, 0.3333, 0.3851], ["Ga", 0.8333, 0.6667, 0.3851], ["Ga", 0.8333, 0.1667, 0.3851], ["N", 0.1667, 0.6667, 0.3712], ["N", 0.3333, 1.0, 0.3712], ["N", 0.1667, 0.1667, 0.3712], ["N", 0.3333, 0.5, 0.3712], ["N", 0.5, 0.8333, 0.3712], ["N", 0.5, 0.3333, 0.3712], ["N", 0.6667, 0.6667, 0.3712], ["N", 0.8333, 1.0, 0.3712], ["N", 0.6667, 0.1667, 0.3712], ["N", 0.8333, 0.5, 0.3712], ["N", 0.0, 0.8333, 0.3712], ["N", 1.0, 0.3333, 0.3712], ["H", 0.3333, 1.0, 0.3489], ["H", 0.1667, 0.1667, 0.3489], ["H", 0.3333, 0.5, 0.3489], ["H", 0.5, 0.8333, 0.3489], ["H", 0.6667, 0.6667, 0.3489], ["H", 0.6667, 0.1667, 0.3489], ["H", 0.8333, 0.5, 0.3489], ["H", 0.0, 0.8333, 0.3489], ["H", 1.0, 0.3333, 0.3489], ["Ga", 0.0016, 0.5053, 0.9966], ["Ga", 0.1719, 0.8365, 0.0022], ["Ga", 0.005, 0.006, 0.0022], ["Ga", 0.1665, 0.335, 0.9999], ["Ga", 0.3342, 0.668, 0.0005], ["Ga", 0.3346, 0.1713, 0.0006], ["Ga", 0.5026, 0.5026, 0.9989], ["Ga", 0.6706, 0.8403, 0.9996], ["Ga", 0.5049, 0.0051, 0.9963], ["Ga", 0.667, 0.3348, 0.0008], ["Ga", 0.8367, 0.6684, 0.9984], ["Ga", 0.8338, 0.1754, 0.0029], ["N", 0.168, 0.6675, 0.0142], ["N", 0.3389, 0.0051, 0.0132], ["N", 0.1702, 0.173, 0.0153], ["N", 0.3347, 0.5016, 0.0134], ["N", 0.5018, 0.8359, 0.0128], ["N", 0.5023, 0.3375, 0.0143], ["N", 0.6702, 0.6725, 0.013], ["N", 0.8346, 0.0059, 0.0144], ["N", 0.6657, 0.169, 0.0149], ["N", 0.8354, 0.5018, 0.0133], ["N", 0.0032, 0.8359, 0.0144], ["N", 0.0033, 0.3408, 0.0138], ["Ga", 0.1662, 0.6658, 0.0565], ["Ga", 0.3351, 0.0012, 0.0561], ["Ga", 0.1676, 0.1681, 0.0571], ["Ga", 0.3338, 0.5001, 0.0561], ["Ga", 0.5005, 0.8343, 0.0558], ["Ga", 0.5005, 0.3342, 0.0565], ["Ga", 0.6674, 0.6675, 0.0558], ["Ga", 0.8331, 0.0004, 0.0569], ["Ga", 0.6655, 0.1666, 0.0568], ["Ga", 0.8343, 0.5005, 0.0559], ["Ga", 1.0, 0.833, 0.0567], ["Ga", 0.0012, 0.3355, 0.0563], ["N", 0.0, 0.5, 0.0706], ["N", 0.1667, 0.8333, 0.0706], ["N", 0.0, 0.0, 0.0706], ["N", 0.1667, 0.3333, 0.0706], ["N", 0.3333, 0.6667, 0.0706], ["N", 0.3333, 0.1667, 0.0706], ["N", 0.5, 0.5, 0.0706], ["N", 0.6667, 0.8333, 0.0706], ["N", 0.5, 0.0, 0.0706], ["N", 0.6667, 0.3333, 0.0706], ["N", 0.8333, 0.6667, 0.0706], ["N", 0.8333, 0.1667, 0.0706], ["Ga", 0.0, 0.5, 0.1132], ["Ga", 0.1667, 0.8333, 0.1132], ["Ga", 0.0, 0.0, 0.1132], ["Ga", 0.1667, 0.3333, 0.1132], ["Ga", 0.3333, 0.6667, 0.1132], ["Ga", 0.3333, 0.1667, 0.1132], ["Ga", 0.5, 0.5, 0.1132], ["Ga", 0.6667, 0.8333, 0.1132], ["Ga", 0.5, 0.0, 0.1132], ["Ga", 0.6667, 0.3333, 0.1132], ["Ga", 0.8333, 0.6667, 0.1132], ["Ga", 0.8333, 0.1667, 0.1132], ["N", 0.1667, 0.6667, 0.1272], ["N", 0.3333, 1.0, 0.1272], ["N", 0.1667, 0.1667, 0.1272], ["N", 0.3333, 0.5, 0.1272], ["N", 0.5, 0.8333, 0.1272], ["N", 0.5, 0.3333, 0.1272], ["N", 0.6667, 0.6667, 0.1272], ["N", 0.8333, 1.0, 0.1272], ["N", 0.6667, 0.1667, 0.1272], ["N", 0.8333, 0.5, 0.1272], ["N", 0.0, 0.8333, 0.1272], ["N", 1.0, 0.3333, 0.1272], ["Ga", 0.1667, 0.6667, 0.1698], ["Ga", 0.3333, 1.0, 0.1698], ["Ga", 0.1667, 0.1667, 0.1698], ["Ga", 0.3333, 0.5, 0.1698], ["Ga", 0.5, 0.8333, 0.1698], ["Ga", 0.5, 0.3333, 0.1698], ["Ga", 0.6667, 0.6667, 0.1698], ["Ga", 0.8333, 1.0, 0.1698], ["Ga", 0.6667, 0.1667, 0.1698], ["Ga", 0.8333, 0.5, 0.1698], ["Ga", 0.0, 0.8333, 0.1698], ["Ga", 1.0, 0.3333, 0.1698], ["N", 0.0, 0.5, 0.1838], ["N", 0.1667, 0.8333, 0.1838], ["N", 0.0, 0.0, 0.1838], ["N", 0.1667, 0.3333, 0.1838], ["N", 0.3333, 0.6667, 0.1838], ["N", 0.3333, 0.1667, 0.1838], ["N", 0.5, 0.5, 0.1838], ["N", 0.6667, 0.8333, 0.1838], ["N", 0.5, 0.0, 0.1838], ["N", 0.6667, 0.3333, 0.1838], ["N", 0.8333, 0.6667, 0.1838], ["N", 0.8333, 0.1667, 0.1838], ["Ga", 0.0, 0.5, 0.2264], ["Ga", 0.1667, 0.8333, 0.2264], ["Ga", 0.0, 0.0, 0.2264], ["Ga", 0.1667, 0.3333, 0.2264], ["Ga", 0.3333, 0.6667, 0.2264], ["Ga", 0.3333, 0.1667, 0.2264], ["Ga", 0.5, 0.5, 0.2264], ["Ga", 0.6667, 0.8333, 0.2264], ["Ga", 0.5, 0.0, 0.2264], ["Ga", 0.6667, 0.3333, 0.2264], ["Ga", 0.8333, 0.6667, 0.2264], ["Ga", 0.8333, 0.1667, 0.2264], ["N", 0.1667, 0.6667, 0.2404], ["N", 0.3333, 1.0, 0.2404], ["N", 0.1667, 0.1667, 0.2404], ["N", 0.3333, 0.5, 0.2404], ["N", 0.5, 0.8333, 0.2404], ["N", 0.5, 0.3333, 0.2404], ["N", 0.6667, 0.6667, 0.2404], ["N", 0.8333, 1.0, 0.2404], ["N", 0.6667, 0.1667, 0.2404], ["N", 0.8333, 0.5, 0.2404], ["N", 0.0, 0.8333, 0.2404], ["N", 1.0, 0.3333, 0.2404], ["H", 0.3333, 1.0, 0.2626], ["H", 0.1667, 0.1667, 0.2626], ["H", 0.3333, 0.5, 0.2626], ["H", 0.5, 0.8333, 0.2626], ["H", 0.6667, 0.6667, 0.2626], ["H", 0.6667, 0.1667, 0.2626], ["H", 0.8333, 0.5, 0.2626], ["H", 0.0, 0.8333, 0.2626], ["H", 1.0, 0.3333, 0.2626], ["N", 0.5076, 0.6768, 0.913], ["O", 0.9739, 0.2876, 0.7125], ["Zr", 0.6705, 0.6686, 0.9337], ["N", 0.5819, 0.5368, 0.7614], ["O", 0.3015, 0.2848, 0.6933], ["Al", 0.1696, 0.0755, 0.8774], ["Zr", 0.8688, 0.054, 0.8837], ["O", 0.6831, 0.376, 0.6536], ["N", 0.7296, 0.3785, 0.8529], ["Al", 0.5099, 0.5817, 0.7293], ["N", 0.6692, 0.8218, 0.6547], ["N", 0.5056, 0.5059, 0.9576], ["O", 0.6058, 0.9736, 0.7757], ["Zr", 0.2352, 0.9764, 0.8198], ["O", 0.3294, 0.5182, 0.7194], ["O", 0.8229, 0.4509, 0.7023], ["Al", 0.8649, 0.5274, 0.9313], ["N", 0.0104, 0.0225, 0.9615], ["N", 0.8288, 0.6615, 0.8505], ["O", 0.9897, 0.4985, 0.7527], ["O", 0.9751, 0.2899, 0.7812], ["N", 0.4017, 0.0637, 0.7896], ["Zr", 0.6819, 0.1994, 0.8737], ["Al", 0.1721, 0.1797, 0.9404], ["Zr", 0.2421, 0.6308, 0.8178], ["Al", 0.9183, 0.7651, 0.883], ["O", 0.1412, 0.4475, 0.9093], ["Al", 0.6762, 0.1831, 0.9382], ["O", 0.2932, 0.7748, 0.9111], ["O", 0.2885, 0.5384, 0.7787], ["O", 0.5778, 0.1795, 0.6941], ["O", 0.6529, 0.3152, 0.9602], ["N", 0.7109, 0.7536, 0.8], ["Zr", 0.5286, 0.3239, 0.7689], ["O", 0.5063, 0.9685, 0.6575], ["O", 0.4388, 0.2475, 0.7305], ["O", 0.1226, 0.0949, 0.8064], ["O", 0.1738, 0.7946, 0.6512], ["O", 0.3194, 0.6625, 0.9591], ["Al", 0.104, 0.8756, 0.6746], ["O", 0.0287, 0.8194, 0.8006], ["O", 0.1681, 0.8212, 0.9611], ["N", 0.1248, 0.2266, 0.7495], ["O", 0.8628, 0.8534, 0.9078], ["O", 0.8764, 0.2271, 0.8645], ["Zr", 0.2602, 0.2792, 0.8316], ["N", 0.4424, 0.9114, 0.723], ["Al", 0.8606, 0.0401, 0.9489], ["Al", 0.1774, 0.6813, 0.9431], ["Al", 0.432, 0.0014, 0.6908], ["O", 0.6124, 0.7678, 0.7359], ["O", 0.1621, 0.0446, 0.9146], ["Al", 0.9369, 0.1059, 0.7202], ["O", 0.7956, 0.147, 0.6535], ["N", 0.0958, 0.186, 0.8651], ["Zr", 0.6466, 0.496, 0.8654], ["N", 0.6875, 0.036, 0.9043], ["Al", 0.9705, 0.5952, 0.7212], ["O", 0.1276, 0.6059, 0.7059], ["Al", 0.9936, 0.3437, 0.9368], ["Al", 0.1836, 0.1583, 0.6667], ["Zr", 0.3312, 0.4735, 0.6763], ["Al", 0.1442, 0.6354, 0.6686], ["Zr", 0.9156, 0.879, 0.8261], ["O", 0.1965, 0.7302, 0.7811], ["N", 0.6869, 0.2834, 0.7782], ["Al", 0.844, 0.543, 0.6684], ["N", 0.0746, 0.5688, 0.854], ["Zr", 0.5073, 0.316, 0.6849], ["O", 0.2788, 0.8326, 0.8381], ["Al", 0.6722, 0.9714, 0.6701], ["Zr", 0.2172, 0.1314, 0.7296], ["Zr", 0.1383, 0.4231, 0.747], ["Zr", 0.7736, 0.7571, 0.7593], ["Al", 0.9963, 0.13, 0.7808], ["O", 0.8902, 0.983, 0.7514], ["N", 0.5603, 0.5302, 0.6952], ["O", 0.8322, 0.3366, 0.9176], ["O", 0.9785, 0.5143, 0.6513], ["Zr", 0.4798, 0.5604, 0.8002], ["O", 0.973, 0.712, 0.6899], ["O", 0.1707, 0.3039, 0.6509], ["O", 0.4841, 0.5227, 0.6452], ["N", 0.5348, 0.0127, 0.9563], ["Zr", 0.0835, 0.3788, 0.868], ["O", 0.7666, 0.8965, 0.8539], ["Al", 0.8753, 0.3758, 0.7801], ["N", 0.2304, 0.4497, 0.8347], ["O", 0.0807, 0.9894, 0.6486], ["Zr", 0.1658, 0.7538, 0.8772], ["O", 0.9283, 0.5269, 0.8036], ["O", 0.8365, 0.1846, 0.9612], ["O", 0.3821, 0.3347, 0.7934], ["O", 0.5583, 0.203, 0.9076], ["O", 0.3254, 0.193, 0.9609], ["O", 0.4872, 0.4695, 0.8391], ["O", 0.7017, 0.8718, 0.9571], ["O", 0.1809, 0.9505, 0.7465], ["Zr", 0.5186, 0.8728, 0.9264], ["Zr", 0.3254, 0.9074, 0.7571], ["Al", 0.6088, 0.9312, 0.7363], ["O", 0.2673, 0.0035, 0.6905], ["Zr", 0.7964, 0.2513, 0.6915], ["N", 0.013, 0.5136, 0.9547], ["O", 0.057, 0.0745, 0.6981], ["O", 0.6206, 0.0699, 0.8316], ["O", 0.9142, 0.6799, 0.7496], ["N", 0.0737, 0.8977, 0.8606], ["Al", 0.6435, 0.6522, 0.664], ["Al", 0.5871, 0.1109, 0.7951], ["Al", 0.896, 0.5337, 0.8414], ["O", 0.3627, 0.2045, 0.6501], ["O", 0.1548, 0.3291, 0.9587], ["O", 0.4574, 0.7273, 0.8187], ["N", 0.6797, 0.5082, 0.9106], ["O", 0.7898, 0.646, 0.6486], ["N", 0.742, 0.0444, 0.7077], ["N", 0.0018, 0.6934, 0.9076], ["Al", 0.0133, 0.6743, 0.7799], ["O", 0.2744, 0.6043, 0.6527], ["N", 0.8494, 0.6734, 0.9573], ["Zr", 0.4993, 0.3251, 0.9336], ["O", 0.3151, 0.1379, 0.8513], ["Zr", 0.022, 0.8571, 0.9412], ["Zr", 0.6569, 0.9076, 0.8177], ["Zr", 0.3434, 0.5118, 0.9314], ["O", 0.9742, 0.1639, 0.9209], ["O", 0.326, 0.3258, 0.9152], ["O", 0.8675, 0.0275, 0.8075]]}, "definitions": "The barrier for holes is the channel's valence edge less the insulator's, and that for electrons is the insulator's conduction edge less the channel's. By our own rule, the glass's valence edge passes over one filled level for every 20 anions, which in oxides usually puts it 0.2 to 0.7 eV under the highest, and with nitrogen can put it further. Its conduction edge passes over up to as many empty levels that are spread over fewer than ten atoms.", "run_times": ["r²SCAN and HSE06 on the channel's crystal (4 atoms): 11 s on 16 vCPUs (Intel Xeon).", "melt, quench and vibrations of the glass with PET-MAD, 6 runs (111 atoms): 904 to 1,406 s each on 4 vCPUs (Intel Xeon).", "r²SCAN relaxation of the glass in the DFT code, 6 runs (111 atoms): 122 to 848 s each on 16 vCPUs (AMD EPYC, Intel Xeon).", "levels of the glass in the DFT code, once with HSE06 and twice with dielectric-dependent PBE0, 6 runs (111 atoms): 263 to 396 s each on 16 vCPUs (AMD EPYC, Intel Xeon).", "melt and quench of the insulator on the channel with PET-MAD, 10 runs (297 atoms): 745 to 3,485 s each on 16 vCPUs (AMD EPYC, Intel Xeon).", "r²SCAN relaxation of the stack in the DFT code, 10 runs (387 atoms): 355 to 824 s each on 16 vCPUs (AMD EPYC, Intel Xeon)."]}